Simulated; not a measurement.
{"formula": "Na2SrHgSb2", "space_group": "Pmc2_1", "property": "relaxed structure and formation energy", "method": {"name": "r²SCAN+rVV10", "program": "our DFT code"}, "notes": ["A learned potential took the relaxation's first steps, and DFT finished it. No distortion of lower symmetry was looked for, except any that an order of spins or orbitals brings, so the crystal may be unstable against one.", "The hull is built from a list of measured and predicted phases of these elements, in the same method. Most of those were relaxed by a learned potential and then loosely by DFT, which in a few left the potential's cell as it was.", "A label such as Na1 counts that element's sites, in the structure's order.", "Our list of phases has no other structure of this formula, so none was compared.", "With spin–orbit coupling a gap in r²SCAN+rVV10 is usually too narrow, so it needn't be nearer the real one than the gap without."], "caution": "Some of these results are doubtful; see the notes after them.", "structure": {"cell": {"a": 4.741, "b": 9.076, "c": 8.077}, "sites": [["Na", "2a", 0, 0.1682, 0], ["Na", "2b", 0.5, 0.076, 0.3272], ["Sr", "2a", 0, 0.4451, 0.3735], ["Hg", "2b", 0.5, 0.3129, 0.7137], ["Sb", "2a", 0, 0.1531, 0.6173], ["Sb", "2b", 0.5, 0.3713, 0.0902]], "relaxed_in": "r²SCAN+rVV10", "before_relaxation": {"source": "a calculated one from the Alexandria database", "space_group": "Pmc2_1", "cell": {"a": 4.796, "b": 9.235, "c": 8.17}, "sites": [["Na", "2a", 0, 0.17, 0], ["Na", "2b", 0.5, 0.0777, 0.3243], ["Sr", "2a", 0, 0.4436, 0.3758], ["Hg", "2b", 0.5, 0.3102, 0.7168], ["Sb", "2a", 0, 0.1517, 0.6155], ["Sb", "2b", 0.5, 0.3742, 0.0917]]}}, "values": {"formation_energy_eV_per_atom": -0.709, "energy_above_hull_meV_per_atom": 0, "cohesive_energy_eV_per_atom": 2.47, "band_gap_eV": 0.11, "gap_is_direct": true, "least_direct_gap_eV": 0.11, "density_g_per_cm3": 5.52, "volume_Å3_per_atom": 28.96, "magnetic_order": "none", "formation_energy_with_spin_orbit_eV_per_atom": -0.721, "band_gap_with_spin_orbit_eV": 0.0, "states_at_fermi_level_with_spin_orbit_per_eV_per_atom": 0.004, "dimensions_of_bonding": 3, "is_polar": true, "nearest_neighbours_Å": {"Hg–Sb": 2.89, "Na–Sb": 3.07, "Sr–Sb": 3.3}, "neighbours": {"Na1": "4 Sb (1 at 3.07 and 3 at 3.09 Å), 4 Na (2 at 3.53 and 2 at 3.65 Å), 2 Hg at 3.56 Å and 2 Sr at 3.66 and 3.93 Å", "Na2": "5 Sb (1 at 3.29, 2 at 3.41 and 2 at 3.58 Å), 4 Na (2 at 3.53 and 2 at 3.65 Å), 2 Hg at 3.65 and 3.79 Å and 2 Sr at 4.12 Å", "Sr": "5 Sb (1 at 3.30, 2 at 3.36 and 2 at 3.39 Å), 4 Hg (2 at 3.48 and 2 at 3.82 Å) and 4 Na (1 at 3.66, 1 at 3.93 and 2 at 4.12 Å)", "Hg": "4 Sb (2 at 2.89, 1 at 3.03 and 1 at 3.09 Å), 4 Sr (2 at 3.48 and 2 at 3.82 Å) and 4 Na (2 at 3.56, 1 at 3.65 and 1 at 3.79 Å)", "Sb1": "2 Hg at 2.89 Å, 6 Na at 3.07 to 3.58 Å and 1 Sr at 3.30 Å", "Sb2": "2 Hg at 3.03 and 3.09 Å, 3 Na (2 at 3.09 and 1 at 3.29 Å) and 4 Sr (2 at 3.36 and 2 at 3.39 Å)"}, "lowest_mixture_of_other_formulas": [{"formula": "NaHgSb", "space_group": "P6_3mc", "share_of_atoms": 0.5, "formation_energy_eV_per_atom": -0.343, "structure_is_from": "OQMD"}, {"formula": "NaSrSb", "space_group": "P-62m", "share_of_atoms": 0.5, "formation_energy_eV_per_atom": -1.029, "structure_is_by_analogy": true}], "energy_above_that_mixture_meV_per_atom": -23}, "notes_on_the_results": {"notes": ["The values with spin–orbit coupling rest on a further run, with no atom moved. All the others leave it out. In our tests on six compounds, our DFT code and VASP differed by 0.01 eV per atom on average in the coupling's effect on the formation energy. The states at the Fermi level that it has with the coupling are averaged over about 0.1 eV, and the mesh of k-points doesn't resolve so few.", "With a gap as narrow as this crystal's, r²SCAN+rVV10 can put the wrong valley lowest, as it does in Ge.", "The formation energy is relative to bcc Na, fcc Sr (ferromagnetic in r²SCAN+rVV10, unlike the real metal; the moments lower that metal by about 8 meV per Sr atom), solid Hg and rhombohedral Sb.", "The relaxed crystal is itself among the listed phases, one from Alexandria.", "No moments survive from a start with parallel spins.", "The band gap is direct, at Γ.", "With spin–orbit coupling any gap is at most 0.05 eV.", "In r²SCAN+rVV10, a gap as narrow as this crystal's is often half the real one, or less."], "on_the_method": {"known_error": "On compounds with a large volume per atom in our tests, it missed measured formation enthalpies by 0.06 eV per atom and volumes by 1.7% on average. Its competing phases and elements may have used any of our builds. Put on one zero, their energies agreed within 0.13 meV per atom in nine of ten, but about one magnetic run in fifty ended in another state."}}, "run_times": {"relaxation_and_ground_state": ["The learned potential PET-MAD, first guess at the structure, which DFT may not use (12 atoms): 10 s on 4 vCPUs (AMD EPYC).", "Our DFT code, r²SCAN+rVV10 single point, 6 runs (12 atoms): from 9 s (32 k-points, light settings) to 23 s (108 k-points) on 4 vCPUs (AMD EPYC), summing to 1.7 min.", "Our DFT code, r²SCAN+rVV10 relaxation (12 atoms, 108 k-points, 6 steps): 19 s on 16 vCPUs (AMD EPYC).", "Our DFT code, r²SCAN+rVV10 single point with band energies (12 atoms, 72 k-points, bands at 87 k-points): 16 s on 16 vCPUs (AMD EPYC).", "Our DFT code, r²SCAN+rVV10 single point with band energies, 2 runs (12 atoms, 72 k-points, bands at 4 k-points): 16 to 17 s each on 4 vCPUs (AMD EPYC).", "Our DFT code, r²SCAN+rVV10+SOC single point with band energies (12 atoms, 32 k-points, bands at 11 k-points): 17 s on 16 vCPUs (AMD EPYC).", "Our DFT code, r²SCAN+rVV10+SOC single point with density of states (12 atoms, 54 k-points, 432-point k-mesh for the density of states): 2.4 min on 16 vCPUs (AMD EPYC).", "Together these used 62 vCPU-minutes."]}}